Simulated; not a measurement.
{"formula": "K2PbHgF6", "space_group": "P4mm", "property": "band gap", "method": {"name": "HSE06, without phonons or spin–orbit coupling, but for the values that name the coupling", "program": "dft", "known_error": "In our tests on 150 semiconductors to which it gave 1 to 4 eV, HSE06 missed the measured gap by 0.3 eV on average, and was up to about 1 eV too narrow in ionic ones."}, "notes": ["HSE06's band edges were sought on its k-mesh, at points where the ground state's bands lie at or near their edges, and where its own levels pointed to a narrower gap. So a place that symmetry doesn't fix is usually taken from those bands, and is only rough.", "The change that spin–orbit coupling makes to the gap is from HSE06 made self-consistent with it.", "In our tests on five halides of Tl or Pb, HSE06's gap with the coupling was 0.4 to 1.0 eV narrower than the measured one.", "Coordinates of k are in the reciprocal axes of the conventional cell."], "values": {"band_gap_eV": 3.03, "gap_type": "indirect", "valence_top_at": "A", "conduction_bottom_at": "X", "least_direct_gap_eV": 4.38, "least_direct_gap_at": "near k = (0.5, 0.3, 0)", "band_gap_with_spin_orbit_eV": 2.97, "least_direct_gap_with_spin_orbit_eV": 4.3}, "structure": {"cell": {"a": 6.432, "c": 4.821}, "sites": [["K", "2c", 0.5, 0, 0], ["Pb", "1a", 0, 0, 0.4277], ["Hg", "1b", 0.5, 0.5, 0.3952], ["F", "1a", 0, 0, 0.9557], ["F", "1b", 0.5, 0.5, 0.8686], ["F", "4d", 0.2544, 0.2544, 0.3163]], "relaxed_in": "r²SCAN", "starting_structure": "a calculated one from the Alexandria database"}, "ground_state": {"method": "r²SCAN", "program": "dft", "energy_above_hull_meV_per_atom": 75, "band_gap_eV": 2.16, "band_gap_with_spin_orbit_eV": 2.11, "magnetic_order": "none"}, "run_times": {"this_property": ["HSE06 single point with band energies, 2 runs (10 atoms): 7 s (16 k-points, bands at 1 k-point) and 20 s (54 k-points, bands at 5 k-points) on 16 vCPUs (Intel Xeon).", "HSE06+SOC single point with band energies (10 atoms, 16 k-points, bands at 1 k-point): 32 s on 16 vCPUs (Intel Xeon).", "Together these used 16 vCPU-minutes."]}}